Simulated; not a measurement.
{"material": "an amorphous solid of 28.7% BaO, 27.9% Bi₂O₃, 43.3% SiO₂ by moles", "nominal_atomic_percent": {"Ba": 8.78, "Bi": 17.08, "O": 60.89, "Si": 13.24}, "how_its_cells_were_made": "The learned potential PET-MAD-S 1.6 cooled 6 melts of about 98 atoms (starting temperature 4200 to 4400 K) at 92 to 96 K/ps, with its pressure corrected to DFT's, to 45% of their starting temperature, and then to 300 K in a few ps. VASP, in r²SCAN+rVV10 without spin, then relaxed each glass's atoms and volume at 0 K. Springs kept the hot anions from pairing. So fast a quench leaves more disorder than a real glass has, and the composition may really crystallise or unmix.", "cell": "Number 6 of 6. One cell's values scatter about the glass's.", "atoms_in_the_cell": {"Ba": 9, "Bi": 16, "O": 59, "Si": 13}, "structure": {"method": "A learned potential's quench, last relaxed in r²SCAN+rVV10 by our DFT code.", "cubic_cell_side_angstrom": 11.591, "positions_angstrom": {"Ba": [[6.22, 2.77, 5.98], [7.43, 10.54, 5.15], [2.89, 2.89, 1.09], [0.09, 8.62, 4.33], [8.9, 4.75, 8.41], [11.5, 2.06, 9.93], [3.81, 1.86, 8.56], [3.61, 10.61, 6.1], [5.56, 6.96, 7.78]], "Bi": [[7.98, 1.25, 10.54], [3.1, 10.15, 1.97], [8.97, 1.5, 3.19], [0.45, 10.03, 11.11], [1.13, 6.64, 1.48], [0.38, 10.65, 7.59], [4.94, 7.84, 3.89], [9.23, 8.58, 7.77], [11.26, 4.41, 4.64], [8.35, 6.92, 4.79], [4.59, 6.55, 0.47], [2.41, 4.96, 9.78], [3.96, 9.34, 10.33], [8.43, 6.69, 0.19], [6.88, 4.35, 2.71], [0.31, 0.47, 2.07]], "O": [[3.04, 8.2, 1.01], [10.56, 2.48, 0.8], [2.22, 2.96, 10.2], [6.35, 0.11, 9.77], [4.74, 4.97, 2.96], [5.7, 8.75, 0.34], [8.93, 2.12, 8.14], [6.99, 5.74, 10.34], [6.76, 1.03, 3.46], [2.71, 3.54, 3.77], [2.33, 1.06, 3.15], [2.03, 0.15, 8.03], [3.78, 5.29, 5.45], [7.65, 10.08, 7.91], [6.1, 4.29, 8.32], [10.99, 1.22, 6.77], [1.6, 2.08, 5.56], [10.3, 6.27, 4.81], [8.13, 6.9, 6.99], [4.29, 7.31, 10.09], [4.1, 1.61, 5.18], [7.23, 5.0, 4.72], [11.07, 11.04, 9.6], [5.54, 8.57, 5.7], [9.48, 4.88, 0.28], [9.89, 8.34, 2.17], [0.3, 7.29, 8.35], [2.59, 5.5, 0.48], [0.4, 7.18, 11.02], [5.71, 11.14, 1.42], [2.8, 6.7, 7.46], [8.57, 1.45, 5.52], [5.8, 0.25, 7.17], [7.6, 1.3, 1.06], [9.71, 6.83, 9.67], [0.04, 4.94, 9.54], [2.99, 4.13, 7.67], [1.53, 8.81, 6.56], [6.99, 3.06, 10.47], [10.4, 10.66, 0.75], [8.01, 9.83, 0.99], [6.36, 9.16, 2.96], [0.74, 11.15, 5.29], [5.12, 2.15, 1.65], [5.13, 9.68, 8.56], [9.48, 8.98, 5.76], [0.16, 4.66, 1.78], [3.42, 9.31, 3.85], [1.11, 5.27, 6.03], [2.24, 8.89, 9.03], [7.15, 6.21, 1.87], [4.67, 4.47, 10.64], [9.38, 10.82, 3.13], [11.05, 1.73, 4.18], [2.4, 6.18, 3.37], [9.98, 3.61, 6.24], [1.04, 10.02, 2.27], [1.35, 0.35, 0.18], [9.4, 3.91, 2.77]], "Si": [[2.58, 5.26, 6.61], [6.15, 4.36, 9.95], [2.78, 2.02, 4.4], [0.32, 1.1, 5.38], [6.45, 9.68, 1.41], [1.74, 7.89, 7.85], [3.4, 5.03, 3.85], [6.21, 1.05, 1.91], [9.44, 9.83, 1.81], [6.29, 10.85, 8.36], [11.3, 6.52, 9.73], [9.56, 2.08, 6.66], [10.31, 3.98, 1.38]]}}, "density": {"method": "The volume that VASP's r²SCAN+rVV10 gave after the learned potential's quench.", "known_error": "It was 4% from the measured density (root mean square) in 45 oxide glasses and dense films.", "g_per_cm3": 6.28}, "thermal_conductivity": {"method": "Calculated by the harmonic theory of Allen and Feldman, in r²SCAN+rVV10 without spin, by our plane-wave PAW DFT code. That relaxed the cell's atoms again at its volume, to 0.003 eV/Å, and found its force constants by perturbation theory, at 500 eV and Γ. They were interpolated to 4×4×4 wavevectors, with the long-ranged forces of the Born charges. A mode's diffusivity sums its couplings to the others by the heat flux, and we gave that sum's delta function a Gaussian's standard deviation of 0.97 meV, which is four spacings of the lower half of the modes. The modes have Bose–Einstein statistics, and the structure is frozen at every temperature. Anharmonicity, the long free paths of sound waves, any electrons' heat and a film's interfaces are left out.", "known_error": "It usually reads low, and it failed its check on films. For about 55 bulk oxide glasses at room temperature, it gave a median 0.8 of the measured value, and 0.65 to 1.1 for eight in ten. About a quarter of those were measured as diffusivities, which we multiplied by our own heat capacities. For 19 oxide and nitride films the median was 0.8 too, but that range was 0.5 to 1.6, and it predicted the changes between one laboratory's films no better than assuming none. In–Zn and In–Ga–Zn oxides read 0.45 to 0.75, and no oxide of Hf or Zr could be checked. Other temperatures are nearly unchecked, and the cold values can be much lower still, as Si₃N₄'s was at 100 K.", "cautions": ["Some of these results are doubtful; see the notes after them."], "at_300_k_w_per_m_k": 0.48, "along_x_y_and_z_at_300_k_w_per_m_k": [0.499, 0.458, 0.482], "by_temperature_w_per_m_k": {"100 K": 0.312, "150 K": 0.382, "200 K": 0.427, "250 K": 0.458, "300 K": 0.48, "400 K": 0.509, "500 K": 0.526, "600 K": 0.537}, "notes_on_the_results": {"cautions": ["In this cell, some interpolated modes away from Γ are imaginary, and are left out."]}}, "dielectric_response": {"method": "Perturbation theory in r²SCAN+rVV10 by our DFT code, on a shifted 2×2×2 mesh, with the ions' part from the harmonic modes at Γ. One soft mode can dominate that part in a cell.", "known_error": "These weren't themselves checked against measurements. In 356 oxide cells both constants were a median 2% above those of a method in VASP, whose static constant erred by about 25% against measured oxides. That one was 1.6 to 1.8 times too high for five of nine films with much La or Zr, and only 0.4 to 0.6 of the four highest measured constants, those of Nb₂O₅, SrTa₂O₆, LaLuO₃ and a bismuth borate.", "electronic_dielectric_constant": 3.83, "static_dielectric_constant": 19.8, "mean_born_charges_e": {"Ba": 2.82, "Bi": 3.74, "O": -2.19, "Si": 3.38}}, "run_times": ["r²SCAN+rVV10 relaxation, perturbation theory with a field and Allen–Feldman sums in our DFT code (97 atoms): 599 s on 16 vCPUs (AMD EPYC)."]}